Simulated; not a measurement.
{"formula": "Sr2ScAlS5", "space_group": "Cmc2_1", "property": "band gap", "method": {"name": "HSE06, without phonons or spin–orbit coupling, but for the values that name the coupling", "program": "dft", "known_error": "In our tests on 150 semiconductors to which it gave 1 to 4 eV, HSE06 missed the measured gap by 0.3 eV on average, and was up to about 1 eV too narrow in ionic ones."}, "notes": ["Coordinates of k are in the reciprocal axes of the conventional cell."], "structure": {"cell": {"a": 3.864, "b": 17.317, "c": 12.316}, "sites": [["Sr", "4a", 0, 0.1164, 0], ["Sr", "4a", 0, 0.1298, 0.3616], ["Sc", "4a", 0, 0.2101, 0.6544], ["Al", "4a", 0, 0.4393, 0.2479], ["S", "4a", 0, 0.0495, 0.647], ["S", "4a", 0, 0.2919, 0.0176], ["S", "4a", 0, 0.3132, 0.3019], ["S", "4a", 0, 0.3516, 0.6769], ["S", "4a", 0, 0.5007, 0.4039]], "relaxed_in": "r²SCAN", "starting_structure": "a calculated one from the Alexandria database"}, "values": {"band_gap_eV": 2.97, "gap_type": "indirect", "valence_top_at": "Γ", "conduction_bottom_at": "zone-boundary point k = (0, 1, 0)", "least_direct_gap_eV": 3.12, "least_direct_gap_at": "Γ", "band_gap_with_spin_orbit_eV": 2.96}, "ground_state": {"method": "r²SCAN", "program": "dft", "energy_above_hull_meV_per_atom": 12, "band_gap_eV": 2.32, "magnetic_order": "none"}, "notes_on_the_results": {"notes": ["The gap with spin–orbit coupling is HSE06's, less the 0.01 eV that the coupling takes from the gap in r²SCAN on this structure."]}, "run_times": {"this_property": ["HSE06 single point with band energies (18 atoms, 24 k-points, bands at 2 k-points): 37 s on 16 vCPUs (AMD EPYC).", "r²SCAN+SOC single point with band energies (18 atoms, 24 k-points, with a search for the band edges over many further k-points): 88 s on 16 vCPUs (AMD EPYC).", "Together these used 33 vCPU-minutes.", "Of these, the runs added for a study of the band edges with spin–orbit coupling (methods run: r²SCAN+SOC) used 23 vCPU-minutes.", "A calculation may also rest on runs that weren't added for it."]}}